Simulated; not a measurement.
{"formula": "Y3Ag2Al9", "space_group": "Immm", "property": "plasma frequency and Fermi velocity", "method": {"name": "r²SCAN", "program": "The DFT code and BoltzTraP2 26.3.1", "known_error": "In our tests on 28 metals, its plasma frequencies missed the measured ones by 13% in the median and were mostly too high, most of all in the magnets Fe and FeSn, at 1.7 and 2.6 times the measured."}, "notes": ["BoltzTraP2 interpolated the bands from 980 irreducible k-points. The sums over the Fermi surface are at 300 K, without spin–orbit coupling. The plasma frequency is Drude's, unscreened. All electrons are taken to have one mean free path λ, which isn't calculated. Correlations that make electrons heavier are left out."], "values": {"plasma_frequency_eV": 3.04, "rms_fermi_velocity_1e5_m_per_s": 4.96, "resistivity_times_mean_free_path_1e-16_ohm_m2": 28.5, "lowest_plasma_frequency_eV": 2.43, "highest_plasma_frequency_eV": 3.53, "resistivity_times_mean_free_path_along_best_axis_1e-16_ohm_m2": 21.4, "resistivity_times_mean_free_path_along_worst_axis_1e-16_ohm_m2": 42.7}, "structure": {"cell": {"a": 4.311, "b": 10.063, "c": 12.439}, "sites": [["Y", "2a", 0, 0, 0], ["Y", "4i", 0, 0, 0.3094], ["Ag", "4h", 0, 0.2099, 0.5], ["Al", "2d", 0.5, 0, 0.5], ["Al", "8l", 0, 0.2788, 0.1335], ["Al", "8l", 0, 0.3717, 0.3386]], "relaxed_in": "r²SCAN", "starting_structure": "a calculated one from the Alexandria database"}, "ground_state": {"method": "r²SCAN", "program": "dft", "energy_above_hull_meV_per_atom": 14, "magnetic_order": "none"}, "notes_on_the_results": {"notes": ["The plasma frequency is 3.53 eV along a, 3.06 along b and 2.43 along c, with a root mean square of 3.04. On their own k-mesh, these sums have 0.28 states per eV and atom at the Fermi level.", "The resistivity times λ is 21.4 × 10⁻¹⁶ Ω m² along a, 28.3 along b and 42.7 along c, with a harmonic mean of 28.5."]}, "run_times": {"this_property": ["r²SCAN single point with band energies, 7 runs (14 atoms, 160 k-points): from 11 s (bands at 54 k-points) to 35 s (bands at 980 k-points) on 16 vCPUs (AMD EPYC), summing to 2.5 min.", "BoltzTraP2, band interpolation and Boltzmann transport, 4 runs (14 atoms, 5 bands): from 3 s (54 irreducible k-points) to 6 s (980 irreducible k-points) on 4 vCPUs (Intel Xeon), summing to 17 s.", "Together these used 42 vCPU-minutes."]}}